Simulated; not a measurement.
{"formula": "Ru4Ga3Al", "space_group": "Pmmm", "property": "optical response and colour of a metal", "method": {"name": "r²SCAN", "program": "dft", "known_error": "In our tests on 21 metals, its reflectance near 633 nm missed the measured one by 4 percentage points in the median, but by 19 to 28 in copper, TiN and AuAl₂, and in an earlier test by 38 in VN."}, "notes": ["The spectrum is that of independent particles, without local fields or spin–orbit coupling. The free electrons' damping isn't calculated, but taken as 0.1 eV. The transitions between bands are smeared by 0.1 eV, and their lifetimes, which would smooth peaks and dips, are left out.", "A reflectance is a flat surface's at normal incidence, and the colour is that of its mirror reflection in daylight. They and ε are means over polarisations. The film is free-standing and has that mean ε, and the sunlight is AM1.5G. The sphere is far smaller than the wavelength, and a value for a range is a mean over photon energy. The dip is the lowest clear local minimum from 390 to 750 nm, and its place is only rough.", "The lowest plasmon is taken as the first energy at which ε₁ rises through zero with an ε₂ under 2, or under 5 if that zero is sharp. The strongest peak of energy loss can lie far higher."], "values": {"unscreened_plasma_energy_of_free_electrons_eV": 6.87, "least_unscreened_plasma_energy_over_polarisations_eV": 6.27, "polarisation_of_plasmon_and_onset": "along a", "lowest_plasmon_eV": 2.02, "interband_onset_eV": null, "width_of_clear_window_above_plasmon_eV": 0.0, "reflectance_percent": {"450 nm": 43, "550 nm": 26, "633 nm": 37, "650 nm": 47}, "permittivity_at_633_nm": {"ε1": -1.3, "ε2": 3.8}, "dip_in_reflectance": {"wavelength_nm": 580, "reflectance_percent": 23}, "interband_ε2": {"0.5 eV": 42, "0.75 eV": 12, "1 eV": 5.4, "1.25 eV": 2.9, "1.5 eV": 1.8, "2 eV": 3.4, "3 eV": 11, "5 eV": 5.5}, "plasmonic_quality_−ε1/ε2_at_633_nm": 0.35, "colour_CIELAB": {"L*": 61, "a*": 8, "b*": -17, "C*": 19}, "sunlight_absorbed_by_an_opaque_piece_percent": 34, "daylight_through_a_10_nm_film_percent": 55, "width_of_hyperbolic_range_eV": 0.0, "absorption_of_a_small_sphere_in_water_um2_per_um3": {"400 to 700 nm": 23, "700 to 1350 nm": 5.1}, "mean_interband_ε2_from_800_to_2500_nm": 9.3}, "structure": {"cell": {"a": 2.995, "b": 4.232, "c": 8.468}, "sites": [["Ru", "1a", 0, 0, 0], ["Ru", "1c", 0, 0, 0.5], ["Ru", "2r", 0, 0.5, 0.2495], ["Ga", "1f", 0.5, 0.5, 0], ["Ga", "2s", 0.5, 0, 0.2525], ["Al", "1h", 0.5, 0.5, 0.5]], "relaxed_in": "r²SCAN", "starting_structure": "a calculated one from the Alexandria database"}, "ground_state": {"method": "r²SCAN", "program": "dft", "energy_above_hull_meV_per_atom": 2, "magnetic_order": "none"}, "notes_on_the_results": {"notes": ["The free electrons' plasma energy is 6.87 eV (7.3 along a, 7.0 along b and 6.3 along c). The plasmon is given for light polarised along a, where the crystal conducts best. With the transitions between bands, the lowest plasmon lies at 2.02 eV, where that polarisation's ε₁ rises through zero and ε₂, with the free electrons' part, is 3.9. With such a loss a zero counts only if its width is under a fifth of its energy, and this one's width is 0.36 eV. By axis, the lowest plasmons are: 2.02 eV along a, 2.01 eV along b and none under 8 eV (a zero at 2.02 eV is too damped) along c.", "Up to 8 eV, the mean ε₂ of the transitions between bands has local peaks of 13 at 2.8 eV, 14 at 3.9 eV and 10 at 6.9 eV. For light polarised along a, the ε₂ of the transitions between bands is already over 1 at 0.3 eV, the lowest energy that is looked at, so no onset is given. It is over 1 at the plasmon, so no clear window, in which it would stay under 1, opens there.", "Between 0.5 and 5 eV, a small sphere of it in water absorbs with its most prominent peak at 1.86 eV, where its cross-section for each volume is 58 μm² per μm³ and ε is −3.6 + 3.4i. By 5 eV that cross-section has risen further, to 79. The sphere's plasmon needs ε₁ near −3.5 and a small ε₂."]}, "run_times": {"this_property": ["r²SCAN single point with independent-particle optics (8 atoms, 560 k-points, 280-point k-mesh for the optics, 110 bands, k·p interpolation between the k-points): 1.8 min on 4 vCPUs (AMD EPYC)."]}}